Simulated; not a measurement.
{"formula": "RbKTeF6", "space_group": "P3", "property": "refractive index and optical absorption", "method": {"name": "r²SCAN by independent particles, moved to HSE06's gap, without excitons, local fields, phonons or spin–orbit coupling", "program": "dft", "known_error": "In our tests on 54 crystals with direct gaps over 1.2 eV, it missed the refractive index measured below the gap by 3% on average, while Abbe numbers were about a quarter too high, and absorption near the edge was often only half the measured."}, "notes": ["If p, d or f levels of Te form a band edge, spin–orbit coupling mixes them, which can brighten a weak or forbidden transition, though not one that parity forbids.", "The onsets rest on HSE06's gap, which is too narrow in such halides, and leave out excitons, which lower a real edge and so take back part of that error. In our tests on five, that gap lay from 1.5 eV under the measured edge of absorption to 0.3 above it.", "Coordinates of k are in the reciprocal axes of the conventional cell.", "The remaining notes are on the crystal's structure and ground state.", "The gap of a halide in r²SCAN is typically 25 to 35% too narrow, by our tests.", "With spin–orbit coupling a gap in r²SCAN is usually too narrow, so it needn't be nearer the real one than the gap without."], "caution": "Some of these results are doubtful; see the notes after them.", "structure": {"cell": {"a": 6.452, "c": 4.193}, "sites": [["Rb", "1a", 0, 0, 0], ["K", "1b", "1/3", "2/3", 0.3751], ["Te", "1c", "2/3", "1/3", 0.7498], ["F", "3d", 0.0297, 0.4316, 0.8722], ["F", "3d", 0.4068, 0.2617, 0.4434]], "relaxed_in": "r²SCAN", "starting_structure": "a calculated one from the Alexandria database"}, "values": {"refractive_index_at_long_wavelengths": 1.57, "electronic_permittivity": 2.45, "refractive_index_at_589_nm": 1.58, "refractive_index_at_589_nm_by_polarisation": {"across c": 1.61, "along c": 1.53}, "birefringence_at_long_wavelengths": 0.072, "birefringence_at_589_nm": 0.078, "abbe_number": 44, "onset_of_direct_absorption_at_1_per_μm_eV": 6.37, "onset_above_band_gap_eV": 0.11, "onset_of_direct_absorption_at_10_per_μm_eV": 6.37, "direct_absorption_at_589_nm_per_μm": 0, "efficiency_of_an_ideal_solar_cell_0.5_μm_thick_by_direct_absorption_percent": 0.0}, "ground_state": {"method": "r²SCAN", "program": "dft", "energy_above_hull_meV_per_atom": 11, "magnetic_order": "none"}, "notes_on_the_results": {"notes": ["Every transition is moved up by 0.98 eV, which makes the least direct gap 6.37 eV, as in HSE06. The band gap in HSE06 is 6.26 eV, and without phonons nothing is absorbed between the two.", "The transition across r²SCAN's least direct gap, at a point near k = (0.67, −0.33, 0.49), is weak: its Kane energy 2|p|²/m is 0.81 eV, as a mean over polarisations (0.00 across c and 2.4 along c). The first transition at that point whose mean Kane energy is 1 eV or more lies 0.82 eV higher. But absorption is strong just above that gap, so the transition across the least direct gap doesn't describe the edge.", "The polarisations' onsets lie close together: their spread, from where one reaches 1 per μm to where all do, is 0.02 eV.", "Up to 13 eV, the mean ε₂, smoothed by 0.1 eV, has peaks of 4.3 at 7.2 eV, 1.3 at 8.8 eV, 3.2 at 9.9 eV and 2.6 at 12.2 eV.", "Spin–orbit coupling, which is left out, narrows the least direct gap by 0.20 eV, and may move the onsets by as much."]}, "run_times": {"this_property": ["HSE06 single point with band energies (9 atoms, 36 k-points, bands at 3 k-points): 25 s on 16 vCPUs (Intel Xeon).", "r²SCAN single point with independent-particle optics (9 atoms, 144 k-points, 70 bands, k·p interpolation between the k-points): 40 s on 4 vCPUs (Intel Xeon).", "r²SCAN single point with independent-particle optics (9 atoms, 144 k-points, 1 k-point for the optics, 20 empty bands): 19 s on 4 vCPUs (Intel Xeon).", "Together these used 11 vCPU-minutes."]}}